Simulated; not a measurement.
{"formula": "Ca2RuZnN", "space_group": "P4/mmm", "property": "optical response and colour of a metal", "method": {"name": "r²SCAN", "program": "dft", "known_error": "In our tests on 21 metals, its reflectance near 633 nm missed the measured one by 4 percentage points in the median, but by 19 to 28 in copper, TiN and AuAl₂, and in an earlier test by 38 in VN."}, "notes": ["The spectrum is that of independent particles, without local fields or spin–orbit coupling. The free electrons' damping isn't calculated, but taken as 0.1 eV. The transitions between bands are smeared by 0.1 eV, and their lifetimes, which would smooth peaks and dips, are left out.", "A reflectance is a flat surface's at normal incidence, and the colour is that of its mirror reflection in daylight. They and ε are means over polarisations. The film is free-standing and has that mean ε, and the sunlight is AM1.5G. The sphere is far smaller than the wavelength, and a value for a range is a mean over photon energy.", "The lowest plasmon is taken as the first energy at which ε₁ rises through zero with an ε₂ under 2, or under 5 if that zero is sharp. The strongest peak of energy loss can lie far higher. Over 8 eV ε₁ often grazes zero, so the plasmon can be many eV wide, and another zero could have counted. Its energy hasn't been tested against measurement."], "structure": {"cell": {"a": 4.968, "c": 3.796}, "sites": [["Ca", "2e", 0, 0.5, 0.5], ["Ru", "1a", 0, 0, 0], ["Zn", "1c", 0.5, 0.5, 0], ["N", "1b", 0, 0, 0.5]], "relaxed_in": "r²SCAN", "starting_structure": "a calculated one from the Alexandria database"}, "values": {"unscreened_plasma_energy_of_free_electrons_eV": 4.41, "least_unscreened_plasma_energy_over_polarisations_eV": 3.16, "polarisation_of_plasmon_and_onset": "along c", "lowest_plasmon_eV": 8.88, "interband_onset_eV": null, "reflectance_percent": {"450 nm": 62, "550 nm": 62, "633 nm": 59, "650 nm": 59}, "permittivity_at_633_nm": {"ε1": -7.5, "ε2": 14}, "interband_ε2": {"0.5 eV": 36, "0.75 eV": 25, "1 eV": 28, "1.25 eV": 27, "1.5 eV": 21, "2 eV": 13, "3 eV": 5.5, "5 eV": 4.4}, "plasmonic_quality_−ε1/ε2_at_633_nm": 0.54, "colour_CIELAB": {"L*": 82, "a*": -2, "b*": 0, "C*": 2}, "sunlight_absorbed_by_an_opaque_piece_percent": 37, "daylight_through_a_10_nm_film_percent": 33, "width_of_hyperbolic_range_eV": 0.0, "absorption_of_a_small_sphere_in_water_um2_per_um3": {"400 to 700 nm": 26, "700 to 1350 nm": 6.1}, "mean_interband_ε2_from_800_to_2500_nm": 26}, "ground_state": {"method": "r²SCAN", "program": "dft", "energy_above_hull_meV_per_atom": 86, "magnetic_order": "none"}, "notes_on_the_results": {"notes": ["The free electrons' plasma energy is 4.41 eV (3.2 across c and 6.2 along c). The plasmon is given for light polarised along c, where the crystal conducts best. That polarisation's ε₁ first rises through zero at 3.93 eV, but with an ε₂ of 3.6 that is too damped to count as a plasmon. With such a loss a zero counts only if its width is under a fifth of its energy, and this one's width is 1.16 eV. The lowest zero that is sharp, or has little loss, is the plasmon at 8.88 eV.", "For light polarised along c, the ε₂ of the transitions between bands is already over 1 at 0.3 eV, the lowest energy that is looked at, so no onset is given. A clear window, in which it stays under 1 just above the plasmon, is looked for only where the plasmon lies under 5 eV.", "At 633 nm, by axis, ε is −1.0 + 14i across c and −20 + 14i along c. Depending on the polarisation, it reflects 49% across c and 79% along c, a contrast of 30 points.", "Between 0.5 and 5 eV, a small sphere of it in water absorbs with its most prominent peak at 3.28 eV, where its cross-section for each volume is 79 μm² per μm³ and ε is −3.1 + 3.1i for the polarisation that absorbs most. The sphere's plasmon needs ε₁ near −3.5 and a small ε₂.", "From 5.22 eV to 5.82 eV, ε₁ is negative for one polarisation and positive for another, and that is the widest of several such stretches. But to count as hyperbolic it has to be larger in size than ε₂ in both, and no such range is 0.05 eV wide. Within that stretch it comes nearest at 5.40 eV, where ε is 0.69 + 3.7i across c and −1.3 + 5.0i along c."]}, "run_times": {"this_property": ["r²SCAN single point with independent-particle optics (5 atoms, 576 k-points, 288-point k-mesh for the optics, 72 bands, k·p interpolation between the k-points): 36 s on 4 vCPUs (AMD EPYC)."]}}